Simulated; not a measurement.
{"series": "On α-AlF₃(01-12) at its fivefold site, a compound of Si hands one Cl to one Al atom, and leaves with one of the surface's halogen atoms", "what_changes": "the ligands that stay", "about": "These values are gathered from the members' own records, and the series may have further members that aren't given here. A pair of members is compared in the methods that have both. The methods disagree on it if two put it in opposite orders, each by more than any stated margin, and it's otherwise too close to tell if one is within that margin. Signs are counted likewise. A percentage is null where the mean size is within the margin. Agreement between methods doesn't show that they're right.", "quantities": [{"quantity": "the barrier from the lowest earlier minimum on the surface to the saddle, in eV", "methods_and_checks": ["A model of a step in thermal atomic layer etching. Materials and reagents are varied systematically, so this pair needn't be a known or workable etch. A star marks what is bound to the surface. Each gas is the one written molecule, though some would condense or form dimers, as those of Al and Ga do strongly. Plane-wave PAW DFT on slabs in the DFT code, with no zero-point terms. A learned potential proposed the structures, r²SCAN+rVV10 converged them, and any other method is a single point on those. This sort missed our check against the temperatures at which chlorosilanes begin to exchange Cl for F on fluoride powders, which tests only an order. Over 14 cases, the path's highest point over the free reagent in r²SCAN+rVV10 put 16 of 22 like pairs (73%) in the measured order, where the mark was 75% and chance gives 50%. No other reagent or sort of surface was tested. Si(CH₃)₄, which doesn't react, lay above SiCl₄ on 5 of the 5 fluorides that have both values, where the mark was 5 of 6. No single step's measured barrier was found. RPBE has no dispersion term, so can put a state that dispersion binds, as it does a large adsorbed molecule, far too high. The methods' agreement is therefore also counted without it. A search with twice the effort and another seed led DFT to a highest saddle or a product over 0.1 eV lower in 8 of 28 repeated cases (by up to 1.19 eV), and to another sort of outcome in 3. On bare oxides alone, it found a lower one in 4 of 7. "], "members": [{"member": "SiCl(CH₃)₃", "note": "F* + SiCl(CH₃)₃ → Cl* + SiF(CH₃)₃. Si goes to a terminal F that isn't bonded to that Al atom. In r²SCAN+rVV10 this path's own products lie 0.5 eV above the saddle. Once the gas had left, the ligand moved to another atom.", "r²SCAN+rVV10": 0.61, "HSE06-D3(BJ)": 0.67, "rev-vdW-DF2": 0.62, "RPBE": 0.82, "ωB97M-V": 0.59}, {"member": "SiCl₂(CH₃)₂", "note": "F* + SiCl₂(CH₃)₂ → Cl* + SiFCl(CH₃)₂. Si goes to a terminal F that isn't bonded to that Al atom. In r²SCAN+rVV10 this path's own products lie 0.6 eV above the saddle. Once the gas had left, the ligand moved to another atom.", "r²SCAN+rVV10": 0.32, "HSE06-D3(BJ)": 0.38, "rev-vdW-DF2": 0.36, "RPBE": 0.54, "ωB97M-V": 0.32}, {"member": "SiCl₃(CH₃)", "note": "F* + SiCl₃(CH₃) → Cl* + SiFCl₂(CH₃). Si goes to a terminal F that isn't bonded to that Al atom. In r²SCAN+rVV10 this path's own products lie 0.4 eV above the saddle. Once the gas had left, the ligand moved to another atom.", "r²SCAN+rVV10": 0.29, "HSE06-D3(BJ)": 0.36, "rev-vdW-DF2": 0.34, "RPBE": 0.81, "ωB97M-V": 0.29}, {"member": "SiCl₄", "note": "F* + SiCl₄ → Cl* + SiFCl₃. Si goes to a terminal F that isn't bonded to that Al atom. In r²SCAN+rVV10 this path's own products lie 0.2 eV above the saddle. Once the gas had left, the ligand moved to another atom.", "r²SCAN+rVV10": 0.27, "HSE06-D3(BJ)": 0.38, "rev-vdW-DF2": 0.36, "RPBE": 0.83, "ωB97M-V": 0.26}, {"member": "SiHCl(CH₃)₂", "note": "F* + SiHCl(CH₃)₂ → Cl* + SiHF(CH₃)₂. Si goes to a terminal F that isn't bonded to that Al atom. In r²SCAN+rVV10 this path's own products lie 0.5 eV above the saddle. Once the gas had left, the ligand moved to another atom.", "r²SCAN+rVV10": 0.6, "HSE06-D3(BJ)": 0.64, "rev-vdW-DF2": 0.61, "RPBE": 0.77, "ωB97M-V": 0.6}], "agreement": {"margin": 0.03, "all methods but RPBE": {"on_each_member's_sign": {"agree": 5, "disagree": 0}, "on_each_pair's_order": {"agree": 6, "disagree": 0, "too_close_to_tell": 4}}, "all methods": {"on_each_member's_sign": {"agree": 5, "disagree": 0}, "on_each_pair's_order": {"agree": 2, "disagree": 3, "too_close_to_tell": 5}}, "HSE06-D3(BJ) against r²SCAN+rVV10": {"on_each_member's_sign": {"agree": 5, "disagree": 0}, "on_each_pair's_order": {"agree": 6, "disagree": 0, "too_close_to_tell": 4}, "mean_difference": 0.068, "mean_absolute_difference_as_percent_of_the_mean_size": 16.3, "mean_absolute_difference_in_changes_between_members_as_percent_of_their_mean_size": 15.2}, "rev-vdW-DF2 against r²SCAN+rVV10": {"on_each_member's_sign": {"agree": 5, "disagree": 0}, "on_each_pair's_order": {"agree": 6, "disagree": 0, "too_close_to_tell": 4}, "mean_difference": 0.04, "mean_absolute_difference_as_percent_of_the_mean_size": 9.6, "mean_absolute_difference_in_changes_between_members_as_percent_of_their_mean_size": 20.2}, "ωB97M-V against r²SCAN+rVV10": {"on_each_member's_sign": {"agree": 5, "disagree": 0}, "on_each_pair's_order": {"agree": 7, "disagree": 0, "too_close_to_tell": 3}, "mean_difference": -0.006, "mean_absolute_difference_as_percent_of_the_mean_size": 1.4, "mean_absolute_difference_in_changes_between_members_as_percent_of_their_mean_size": 5.1}, "RPBE against r²SCAN+rVV10": {"on_each_member's_sign": {"agree": 5, "disagree": 0}, "on_each_pair's_order": {"agree": 2, "disagree": 3, "too_close_to_tell": 5}, "mean_difference": 0.336, "mean_absolute_difference_as_percent_of_the_mean_size": 80.4, "mean_absolute_difference_in_changes_between_members_as_percent_of_their_mean_size": 110.1}}}, {"quantity": "the largest rise on the whole way from the reactants to the products, any desorption included, in eV", "methods_and_checks": ["A model of a step in thermal atomic layer etching. Materials and reagents are varied systematically, so this pair needn't be a known or workable etch. A star marks what is bound to the surface. Each gas is the one written molecule, though some would condense or form dimers, as those of Al and Ga do strongly. Plane-wave PAW DFT on slabs in the DFT code, with no zero-point terms. A learned potential proposed the structures, r²SCAN+rVV10 converged them, and any other method is a single point on those. This sort missed our check against the temperatures at which chlorosilanes begin to exchange Cl for F on fluoride powders, which tests only an order. Over 14 cases, the path's highest point over the free reagent in r²SCAN+rVV10 put 16 of 22 like pairs (73%) in the measured order, where the mark was 75% and chance gives 50%. No other reagent or sort of surface was tested. Si(CH₃)₄, which doesn't react, lay above SiCl₄ on 5 of the 5 fluorides that have both values, where the mark was 5 of 6. No single step's measured barrier was found. RPBE has no dispersion term, so can put a state that dispersion binds, as it does a large adsorbed molecule, far too high. The methods' agreement is therefore also counted without it. A search with twice the effort and another seed led DFT to a highest saddle or a product over 0.1 eV lower in 8 of 28 repeated cases (by up to 1.19 eV), and to another sort of outcome in 3. On bare oxides alone, it found a lower one in 4 of 7. "], "members": [{"member": "SiCl(CH₃)₃", "note": "F* + SiCl(CH₃)₃ → Cl* + SiF(CH₃)₃. Si goes to a terminal F that isn't bonded to that Al atom. In r²SCAN+rVV10 this path's own products lie 0.5 eV above the saddle. Once the gas had left, the ligand moved to another atom. In r²SCAN+rVV10 it is the leaving molecule's desorption (with any later settling of the surface), after the exchange, from the most strongly bound state that a separate search found, into which no path was calculated. Along the path alone it's 1.16 eV.", "r²SCAN+rVV10": 1.83, "HSE06-D3(BJ)": 1.73, "rev-vdW-DF2": 1.6, "RPBE": 0.82, "ωB97M-V": 1.81}, {"member": "SiCl₂(CH₃)₂", "note": "F* + SiCl₂(CH₃)₂ → Cl* + SiFCl(CH₃)₂. Si goes to a terminal F that isn't bonded to that Al atom. In r²SCAN+rVV10 this path's own products lie 0.6 eV above the saddle. Once the gas had left, the ligand moved to another atom. In r²SCAN+rVV10 it is the leaving molecule's desorption (with any later settling of the surface), after the exchange, from the most strongly bound state that a separate search found, into which no path was calculated. Along the path alone it's 1.08 eV.", "r²SCAN+rVV10": 1.6, "HSE06-D3(BJ)": 1.5, "rev-vdW-DF2": 1.36, "RPBE": 0.64, "ωB97M-V": 1.57}, {"member": "SiCl₃(CH₃)", "note": "F* + SiCl₃(CH₃) → Cl* + SiFCl₂(CH₃). Si goes to a terminal F that isn't bonded to that Al atom. In r²SCAN+rVV10 this path's own products lie 0.4 eV above the saddle. Once the gas had left, the ligand moved to another atom. In r²SCAN+rVV10 it is the leaving molecule's desorption (with any later settling of the surface), after the exchange, from the most strongly bound state that a separate search found, into which no path was calculated. Along the path alone it's 0.69 eV.", "r²SCAN+rVV10": 1.39, "HSE06-D3(BJ)": 1.29, "rev-vdW-DF2": 1.16, "RPBE": 1.05, "ωB97M-V": 1.36}, {"member": "SiCl₄", "note": "F* + SiCl₄ → Cl* + SiFCl₃. Si goes to a terminal F that isn't bonded to that Al atom. In r²SCAN+rVV10 this path's own products lie 0.2 eV above the saddle. Once the gas had left, the ligand moved to another atom. In r²SCAN+rVV10 it is the leaving molecule's desorption (with any later settling of the surface), after the exchange, from the most strongly bound state that a separate search found, into which no path was calculated. Along the path alone it's 0.50 eV.", "r²SCAN+rVV10": 1.18, "HSE06-D3(BJ)": 1.08, "rev-vdW-DF2": 0.94, "RPBE": 1.22, "ωB97M-V": 1.15}, {"member": "SiHCl(CH₃)₂", "note": "F* + SiHCl(CH₃)₂ → Cl* + SiHF(CH₃)₂. Si goes to a terminal F that isn't bonded to that Al atom. In r²SCAN+rVV10 this path's own products lie 0.5 eV above the saddle. Once the gas had left, the ligand moved to another atom. In r²SCAN+rVV10 it is the leaving molecule's desorption (with any later settling of the surface), after the exchange, from the most strongly bound state that a separate search found, into which no path was calculated. Along the path alone it's 1.07 eV.", "r²SCAN+rVV10": 1.69, "HSE06-D3(BJ)": 1.59, "rev-vdW-DF2": 1.47, "RPBE": 0.77, "ωB97M-V": 1.67}], "agreement": {"margin": 0.03, "all methods but RPBE": {"on_each_member's_sign": {"agree": 5, "disagree": 0}, "on_each_pair's_order": {"agree": 10, "disagree": 0}}, "all methods": {"on_each_member's_sign": {"agree": 5, "disagree": 0}, "on_each_pair's_order": {"agree": 3, "disagree": 7}}, "HSE06-D3(BJ) against r²SCAN+rVV10": {"on_each_member's_sign": {"agree": 5, "disagree": 0}, "on_each_pair's_order": {"agree": 10, "disagree": 0}, "mean_difference": -0.1, "mean_absolute_difference_as_percent_of_the_mean_size": 6.5, "mean_absolute_difference_in_changes_between_members_as_percent_of_their_mean_size": 0.0}, "rev-vdW-DF2 against r²SCAN+rVV10": {"on_each_member's_sign": {"agree": 5, "disagree": 0}, "on_each_pair's_order": {"agree": 10, "disagree": 0}, "mean_difference": -0.232, "mean_absolute_difference_as_percent_of_the_mean_size": 15.1, "mean_absolute_difference_in_changes_between_members_as_percent_of_their_mean_size": 3.1}, "ωB97M-V against r²SCAN+rVV10": {"on_each_member's_sign": {"agree": 5, "disagree": 0}, "on_each_pair's_order": {"agree": 10, "disagree": 0}, "mean_difference": -0.026, "mean_absolute_difference_as_percent_of_the_mean_size": 1.7, "mean_absolute_difference_in_changes_between_members_as_percent_of_their_mean_size": 1.9}, "RPBE against r²SCAN+rVV10": {"on_each_member's_sign": {"agree": 5, "disagree": 0}, "on_each_pair's_order": {"agree": 3, "disagree": 7}, "mean_difference": -0.638, "mean_absolute_difference_as_percent_of_the_mean_size": 42.5, "mean_absolute_difference_in_changes_between_members_as_percent_of_their_mean_size": 170.0}}}, {"quantity": "the saddle's energy from the gas, in eV", "methods_and_checks": ["A model of a step in thermal atomic layer etching. Materials and reagents are varied systematically, so this pair needn't be a known or workable etch. A star marks what is bound to the surface. Each gas is the one written molecule, though some would condense or form dimers, as those of Al and Ga do strongly. Plane-wave PAW DFT on slabs in the DFT code, with no zero-point terms. A learned potential proposed the structures, r²SCAN+rVV10 converged them, and any other method is a single point on those. This sort missed our check against the temperatures at which chlorosilanes begin to exchange Cl for F on fluoride powders, which tests only an order. Over 14 cases, the path's highest point over the free reagent in r²SCAN+rVV10 put 16 of 22 like pairs (73%) in the measured order, where the mark was 75% and chance gives 50%. No other reagent or sort of surface was tested. Si(CH₃)₄, which doesn't react, lay above SiCl₄ on 5 of the 5 fluorides that have both values, where the mark was 5 of 6. No single step's measured barrier was found. RPBE has no dispersion term, so can put a state that dispersion binds, as it does a large adsorbed molecule, far too high. The methods' agreement is therefore also counted without it. A search with twice the effort and another seed led DFT to a highest saddle or a product over 0.1 eV lower in 8 of 28 repeated cases (by up to 1.19 eV), and to another sort of outcome in 3. On bare oxides alone, it found a lower one in 4 of 7. "], "members": [{"member": "SiCl(CH₃)₃", "note": "F* + SiCl(CH₃)₃ → Cl* + SiF(CH₃)₃. Si goes to a terminal F that isn't bonded to that Al atom. In r²SCAN+rVV10 this path's own products lie 0.5 eV above the saddle. Once the gas had left, the ligand moved to another atom.", "r²SCAN+rVV10": -0.54, "HSE06-D3(BJ)": -0.43, "rev-vdW-DF2": -0.35, "RPBE": 0.78, "ωB97M-V": -0.55}, {"member": "SiCl₂(CH₃)₂", "note": "F* + SiCl₂(CH₃)₂ → Cl* + SiFCl(CH₃)₂. Si goes to a terminal F that isn't bonded to that Al atom. In r²SCAN+rVV10 this path's own products lie 0.6 eV above the saddle. Once the gas had left, the ligand moved to another atom.", "r²SCAN+rVV10": -0.7, "HSE06-D3(BJ)": -0.58, "rev-vdW-DF2": -0.49, "RPBE": 0.64, "ωB97M-V": -0.68}, {"member": "SiCl₃(CH₃)", "note": "F* + SiCl₃(CH₃) → Cl* + SiFCl₂(CH₃). Si goes to a terminal F that isn't bonded to that Al atom. In r²SCAN+rVV10 this path's own products lie 0.4 eV above the saddle. Once the gas had left, the ligand moved to another atom.", "r²SCAN+rVV10": -0.57, "HSE06-D3(BJ)": -0.45, "rev-vdW-DF2": -0.35, "RPBE": 1.05, "ωB97M-V": -0.55}, {"member": "SiCl₄", "note": "F* + SiCl₄ → Cl* + SiFCl₃. Si goes to a terminal F that isn't bonded to that Al atom. In r²SCAN+rVV10 this path's own products lie 0.2 eV above the saddle. Once the gas had left, the ligand moved to another atom.", "r²SCAN+rVV10": -0.42, "HSE06-D3(BJ)": -0.26, "rev-vdW-DF2": -0.15, "RPBE": 1.22, "ωB97M-V": -0.41}, {"member": "SiHCl(CH₃)₂", "note": "F* + SiHCl(CH₃)₂ → Cl* + SiHF(CH₃)₂. Si goes to a terminal F that isn't bonded to that Al atom. In r²SCAN+rVV10 this path's own products lie 0.5 eV above the saddle. Once the gas had left, the ligand moved to another atom.", "r²SCAN+rVV10": -0.51, "HSE06-D3(BJ)": -0.41, "rev-vdW-DF2": -0.32, "RPBE": 0.72, "ωB97M-V": -0.5}], "agreement": {"margin": 0.03, "all methods but RPBE": {"on_each_member's_sign": {"agree": 5, "disagree": 0}, "on_each_pair's_order": {"agree": 7, "disagree": 0, "too_close_to_tell": 3}}, "all methods": {"on_each_member's_sign": {"agree": 0, "disagree": 5}, "on_each_pair's_order": {"agree": 7, "disagree": 2, "too_close_to_tell": 1}}, "HSE06-D3(BJ) against r²SCAN+rVV10": {"on_each_member's_sign": {"agree": 5, "disagree": 0}, "on_each_pair's_order": {"agree": 8, "disagree": 0, "too_close_to_tell": 2}, "mean_difference": 0.122, "mean_absolute_difference_as_percent_of_the_mean_size": 22.3, "mean_absolute_difference_in_changes_between_members_as_percent_of_their_mean_size": 21.0}, "rev-vdW-DF2 against r²SCAN+rVV10": {"on_each_member's_sign": {"agree": 5, "disagree": 0}, "on_each_pair's_order": {"agree": 7, "disagree": 0, "too_close_to_tell": 3}, "mean_difference": 0.216, "mean_absolute_difference_as_percent_of_the_mean_size": 39.4, "mean_absolute_difference_in_changes_between_members_as_percent_of_their_mean_size": 30.6}, "ωB97M-V against r²SCAN+rVV10": {"on_each_member's_sign": {"agree": 5, "disagree": 0}, "on_each_pair's_order": {"agree": 8, "disagree": 0, "too_close_to_tell": 2}, "mean_difference": 0.01, "mean_absolute_difference_as_percent_of_the_mean_size": 2.6, "mean_absolute_difference_in_changes_between_members_as_percent_of_their_mean_size": 11.3}, "RPBE against r²SCAN+rVV10": {"on_each_member's_sign": {"agree": 0, "disagree": 5}, "on_each_pair's_order": {"agree": 7, "disagree": 1, "too_close_to_tell": 2}, "mean_difference": 1.43, "mean_absolute_difference_as_percent_of_the_mean_size": 260.9, "mean_absolute_difference_in_changes_between_members_as_percent_of_their_mean_size": 180.6}}}, {"quantity": "the adsorption energy, in eV", "methods_and_checks": ["A model of a step in thermal atomic layer etching. Materials and reagents are varied systematically, so this pair needn't be a known or workable etch. A star marks what is bound to the surface. Each gas is the one written molecule, though some would condense or form dimers, as those of Al and Ga do strongly. Plane-wave PAW DFT on slabs in the DFT code, with no zero-point terms. A learned potential proposed the structures, r²SCAN+rVV10 converged them, and any other method is a single point on those. This sort missed our check against the temperatures at which chlorosilanes begin to exchange Cl for F on fluoride powders, which tests only an order. Over 14 cases, the path's highest point over the free reagent in r²SCAN+rVV10 put 16 of 22 like pairs (73%) in the measured order, where the mark was 75% and chance gives 50%. No other reagent or sort of surface was tested. Si(CH₃)₄, which doesn't react, lay above SiCl₄ on 5 of the 5 fluorides that have both values, where the mark was 5 of 6. No single step's measured barrier was found. RPBE has no dispersion term, so can put a state that dispersion binds, as it does a large adsorbed molecule, far too high. The methods' agreement is therefore also counted without it. A search with twice the effort and another seed led DFT to a highest saddle or a product over 0.1 eV lower in 8 of 28 repeated cases (by up to 1.19 eV), and to another sort of outcome in 3. On bare oxides alone, it found a lower one in 4 of 7. "], "members": [{"member": "SiCl(CH₃)₃", "note": "F* + SiCl(CH₃)₃ → Cl* + SiF(CH₃)₃. Once the gas had left, the ligand moved to another atom.", "r²SCAN+rVV10": -1.15, "HSE06-D3(BJ)": -1.09, "rev-vdW-DF2": -0.98, "RPBE": -0.04, "ωB97M-V": -1.13}, {"member": "SiCl₂(CH₃)₂", "note": "F* + SiCl₂(CH₃)₂ → Cl* + SiFCl(CH₃)₂. Once the gas had left, the ligand moved to another atom.", "r²SCAN+rVV10": -1.02, "HSE06-D3(BJ)": -0.96, "rev-vdW-DF2": -0.84, "RPBE": 0.09, "ωB97M-V": -1.0}, {"member": "SiCl₃(CH₃)", "note": "F* + SiCl₃(CH₃) → Cl* + SiFCl₂(CH₃). Once the gas had left, the ligand moved to another atom.", "r²SCAN+rVV10": -0.86, "HSE06-D3(BJ)": -0.8, "rev-vdW-DF2": -0.68, "RPBE": 0.24, "ωB97M-V": -0.84}, {"member": "SiCl₄", "note": "F* + SiCl₄ → Cl* + SiFCl₃. Once the gas had left, the ligand moved to another atom.", "r²SCAN+rVV10": -0.69, "HSE06-D3(BJ)": -0.64, "rev-vdW-DF2": -0.52, "RPBE": 0.39, "ωB97M-V": -0.67}, {"member": "SiHCl(CH₃)₂", "note": "F* + SiHCl(CH₃)₂ → Cl* + SiHF(CH₃)₂. Once the gas had left, the ligand moved to another atom.", "r²SCAN+rVV10": -1.11, "HSE06-D3(BJ)": -1.04, "rev-vdW-DF2": -0.93, "RPBE": -0.05, "ωB97M-V": -1.1}], "agreement": {"margin": 0.03, "all methods but RPBE": {"on_each_member's_sign": {"agree": 5, "disagree": 0}, "on_each_pair's_order": {"agree": 9, "disagree": 0, "too_close_to_tell": 1}}, "all methods": {"on_each_member's_sign": {"agree": 2, "disagree": 3}, "on_each_pair's_order": {"agree": 9, "disagree": 0, "too_close_to_tell": 1}}, "HSE06-D3(BJ) against r²SCAN+rVV10": {"on_each_member's_sign": {"agree": 5, "disagree": 0}, "on_each_pair's_order": {"agree": 10, "disagree": 0}, "mean_difference": 0.06, "mean_absolute_difference_as_percent_of_the_mean_size": 6.2, "mean_absolute_difference_in_changes_between_members_as_percent_of_their_mean_size": 3.4}, "rev-vdW-DF2 against r²SCAN+rVV10": {"on_each_member's_sign": {"agree": 5, "disagree": 0}, "on_each_pair's_order": {"agree": 10, "disagree": 0}, "mean_difference": 0.176, "mean_absolute_difference_as_percent_of_the_mean_size": 18.2, "mean_absolute_difference_in_changes_between_members_as_percent_of_their_mean_size": 2.6}, "ωB97M-V against r²SCAN+rVV10": {"on_each_member's_sign": {"agree": 5, "disagree": 0}, "on_each_pair's_order": {"agree": 9, "disagree": 0, "too_close_to_tell": 1}, "mean_difference": 0.018, "mean_absolute_difference_as_percent_of_the_mean_size": 1.9, "mean_absolute_difference_in_changes_between_members_as_percent_of_their_mean_size": 1.7}, "RPBE against r²SCAN+rVV10": {"on_each_member's_sign": {"agree": 2, "disagree": 3}, "on_each_pair's_order": {"agree": 9, "disagree": 0, "too_close_to_tell": 1}, "mean_difference": 1.09, "mean_absolute_difference_as_percent_of_the_mean_size": 113.0, "mean_absolute_difference_in_changes_between_members_as_percent_of_their_mean_size": 11.1}}}, {"quantity": "the reaction energy, in eV", "methods_and_checks": ["A model of a step in thermal atomic layer etching. Materials and reagents are varied systematically, so this pair needn't be a known or workable etch. A star marks what is bound to the surface. Each gas is the one written molecule, though some would condense or form dimers, as those of Al and Ga do strongly. Plane-wave PAW DFT on slabs in the DFT code, with no zero-point terms. A learned potential proposed the structures, r²SCAN+rVV10 converged them, and any other method is a single point on those. This sort missed our check against the temperatures at which chlorosilanes begin to exchange Cl for F on fluoride powders, which tests only an order. Over 14 cases, the path's highest point over the free reagent in r²SCAN+rVV10 put 16 of 22 like pairs (73%) in the measured order, where the mark was 75% and chance gives 50%. No other reagent or sort of surface was tested. Si(CH₃)₄, which doesn't react, lay above SiCl₄ on 5 of the 5 fluorides that have both values, where the mark was 5 of 6. No single step's measured barrier was found. RPBE has no dispersion term, so can put a state that dispersion binds, as it does a large adsorbed molecule, far too high. The methods' agreement is therefore also counted without it. A search with twice the effort and another seed led DFT to a highest saddle or a product over 0.1 eV lower in 8 of 28 repeated cases (by up to 1.19 eV), and to another sort of outcome in 3. On bare oxides alone, it found a lower one in 4 of 7. "], "members": [{"member": "SiCl(CH₃)₃", "note": "F* + SiCl(CH₃)₃ → Cl* + SiF(CH₃)₃. Once the gas had left, the ligand moved to another atom. A first search with the ligand held on the reacting atom put it 0.7 eV higher in r²SCAN+rVV10.", "r²SCAN+rVV10": -0.05, "HSE06-D3(BJ)": -0.05, "rev-vdW-DF2": -0.01, "RPBE": 0.07, "ωB97M-V": -0.07}, {"member": "SiCl₂(CH₃)₂", "note": "F* + SiCl₂(CH₃)₂ → Cl* + SiFCl(CH₃)₂. Once the gas had left, the ligand moved to another atom. A first search with the ligand held on the reacting atom put it 0.6 eV higher in r²SCAN+rVV10.", "r²SCAN+rVV10": -0.12, "HSE06-D3(BJ)": -0.12, "rev-vdW-DF2": -0.08, "RPBE": 0.01, "ωB97M-V": -0.14}, {"member": "SiCl₃(CH₃)", "note": "F* + SiCl₃(CH₃) → Cl* + SiFCl₂(CH₃). Once the gas had left, the ligand moved to another atom. A first search with the ligand held on the reacting atom put it 0.7 eV higher in r²SCAN+rVV10.", "r²SCAN+rVV10": -0.17, "HSE06-D3(BJ)": -0.17, "rev-vdW-DF2": -0.12, "RPBE": -0.03, "ωB97M-V": -0.19}, {"member": "SiCl₄", "note": "F* + SiCl₄ → Cl* + SiFCl₃. Once the gas had left, the ligand moved to another atom. A first search with the ligand held on the reacting atom put it 0.6 eV higher in r²SCAN+rVV10.", "r²SCAN+rVV10": -0.19, "HSE06-D3(BJ)": -0.18, "rev-vdW-DF2": -0.13, "RPBE": -0.05, "ωB97M-V": -0.21}, {"member": "SiHCl(CH₃)₂", "note": "F* + SiHCl(CH₃)₂ → Cl* + SiHF(CH₃)₂. Once the gas had left, the ligand moved to another atom. A first search with the ligand held on the reacting atom put it 0.6 eV higher in r²SCAN+rVV10.", "r²SCAN+rVV10": -0.04, "HSE06-D3(BJ)": -0.05, "rev-vdW-DF2": -0.01, "RPBE": 0.09, "ωB97M-V": -0.07}], "agreement": {"margin": 0.03, "all methods but RPBE": {"on_each_member's_sign": {"agree": 3, "disagree": 0, "too_close_to_tell": 2}, "on_each_pair's_order": {"agree": 8, "disagree": 0, "too_close_to_tell": 2}}, "all methods": {"on_each_member's_sign": {"agree": 1, "disagree": 2, "too_close_to_tell": 2}, "on_each_pair's_order": {"agree": 8, "disagree": 0, "too_close_to_tell": 2}}, "HSE06-D3(BJ) against r²SCAN+rVV10": {"on_each_member's_sign": {"agree": 5, "disagree": 0}, "on_each_pair's_order": {"agree": 8, "disagree": 0, "too_close_to_tell": 2}, "mean_difference": 0.0, "mean_absolute_difference_as_percent_of_the_mean_size": 3.5, "mean_absolute_difference_in_changes_between_members_as_percent_of_their_mean_size": 9.5}, "rev-vdW-DF2 against r²SCAN+rVV10": {"on_each_member's_sign": {"agree": 3, "disagree": 0, "too_close_to_tell": 2}, "on_each_pair's_order": {"agree": 8, "disagree": 0, "too_close_to_tell": 2}, "mean_difference": 0.044, "mean_absolute_difference_as_percent_of_the_mean_size": 38.6, "mean_absolute_difference_in_changes_between_members_as_percent_of_their_mean_size": 16.7}, "ωB97M-V against r²SCAN+rVV10": {"on_each_member's_sign": {"agree": 5, "disagree": 0}, "on_each_pair's_order": {"agree": 8, "disagree": 0, "too_close_to_tell": 2}, "mean_difference": -0.022, "mean_absolute_difference_as_percent_of_the_mean_size": 19.3, "mean_absolute_difference_in_changes_between_members_as_percent_of_their_mean_size": 4.8}, "RPBE against r²SCAN+rVV10": {"on_each_member's_sign": {"agree": 1, "disagree": 2, "too_close_to_tell": 2}, "on_each_pair's_order": {"agree": 8, "disagree": 0, "too_close_to_tell": 2}, "mean_difference": 0.132, "mean_absolute_difference_as_percent_of_the_mean_size": 115.8, "mean_absolute_difference_in_changes_between_members_as_percent_of_their_mean_size": 11.9}}}]}